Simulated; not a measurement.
{"formula": "LaNpO2I2", "space_group": "P4mm", "property": "refractive index and optical absorption", "method": {"name": "r²SCAN+rVV10 by independent particles, moved to HSE06's gap, without excitons, local fields, phonons or spin–orbit coupling", "program": "dft", "known_error": "We have no test on magnets, and in our tests on 54 other crystals with direct gaps over 1.2 eV, it missed the refractive index measured below the gap by 3% on average."}, "notes": ["Spin–orbit coupling, which is left out, splits a partly filled f shell, and may change the gap and this spectrum markedly.", "The onsets share the error of HSE06's gap. We have no test on such magnets, and in our tests on four magnetic dioxides of actinides HSE06 missed the measured gap by 0.3 eV on average.", "The remaining notes are on the crystal's structure and ground state.", "A partly filled 5f shell has several states in r²SCAN, and a calculation can end in one that is up to 0.1 eV per atom above the lowest, with another gap and another ranking of the magnetic orders.", "The ground state's moments on neptunium are the spins alone, without the orbital moments that spin–orbit coupling brings. The real moments on neptunium, and their order, may be quite different, or they may vanish.", "r²SCAN puts the filled 5f levels of neptunium too high and the empty ones too low, so the real gap may be much wider than r²SCAN's, as it was by 1.5 to 2 eV in our tests of three dioxides.", "With spin–orbit coupling a gap in r²SCAN+rVV10 is usually too narrow, so it needn't be nearer the real one than the gap without.", "r²SCAN+rVV10 can choose the wrong magnetic order, or give one to a crystal that really has none."], "caution": "Some of these results are doubtful; see the notes after them.", "structure": {"cell": {"a": 4.093, "c": 9.147}, "sites": [["La", "1a", 0, 0, 0], ["Np", "1b", 0.5, 0.5, 0.2624], ["O", "2c", 0.5, 0, 0.1325], ["I", "1a", 0, 0, 0.458], ["I", "1b", 0.5, 0.5, 0.7938]], "relaxed_in": "r²SCAN+rVV10", "starting_structure": "a calculated one from the Open Quantum Materials Database"}, "values": {"refractive_index_at_long_wavelengths": 2.11, "electronic_permittivity": 4.44, "refractive_index_at_589_nm": 2.17, "refractive_index_at_589_nm_by_polarisation": {"across c": 2.21, "along c": 2.09}, "birefringence_at_long_wavelengths": 0.112, "birefringence_at_589_nm": 0.131, "abbe_number": 24, "onset_of_direct_absorption_at_1_per_μm_eV": 3.28, "onset_above_band_gap_eV": 0.23, "onset_of_direct_absorption_at_10_per_μm_eV": 3.96, "direct_absorption_at_589_nm_per_μm": 0, "efficiency_of_an_ideal_solar_cell_0.5_μm_thick_by_direct_absorption_percent": 2.1}, "ground_state": {"method": "r²SCAN+rVV10", "program": "dft", "energy_above_hull_meV_per_atom": 30, "magnetic_order": "antiferromagnetic"}, "notes_on_the_results": {"notes": ["Every transition is moved up by 1.78 eV, which makes the least direct gap 3.15 eV, as in HSE06. The band gap in HSE06 is 3.05 eV, and without phonons nothing is absorbed between the two.", "The transition across r²SCAN+rVV10's least direct gap is forbidden or nearly so: its Kane energy 2|p|²/m is under 0.01 eV. No transition at that point up to 3.0 eV higher has a mean Kane energy of 1 eV.", "The polarisations' onsets lie close together: their spread, from where one reaches 1 per μm to where all do, is 0.04 eV.", "Up to 10 eV, the mean ε₂, smoothed by 0.1 eV, has 6 peaks, of which the lowest in energy and the most prominent are 0.35 at 3.5 eV, 1.3 at 4.1 eV, 6.3 at 7.1 eV and 7.6 at 9.0 eV.", "Sunlight (AM1.5G) offers 1.6 mA/cm² above the band gap of 3.05 eV, of which a film 500 nm thick on a mirror, with no reflection at its front, absorbs 0.8 by direct transitions. With only the radiative loss of a perfect absorber with that gap, a film's efficiency would be 2.1%. That is as uncertain as the absorption near the edge.", "The shift exceeds the gap that it corrects, so the strength of the absorption near the edge is uncertain. Where that absorption is strong, the index is uncertain too, even at long wavelengths. In a magnet one shift for all transitions is crude, and those within an ion's own shell, which colour many such crystals, are missing. Its magnetic order, with its orbitals, has less symmetry than the given structure, and so adds to any difference between polarisations. Domains, or warmth, would average that part out. Local fields would lower the index and the absorption most for light polarised perpendicular to its layers. In our tests on four layered semiconductors, that index less the one within the layers was 0.2 to 0.6 too high, so a large birefringence may be half the real one, and a small one many times too small or of the wrong sign. With Np, spin–orbit coupling could lower the edge by anything from almost nothing to about 1.2 eV, and no value from this spectrum is corrected for that. If p, d or f levels of Np and I form a band edge, spin–orbit coupling mixes them, which can brighten a weak or forbidden transition, though not one that parity forbids. r²SCAN+rVV10 misplaces the f levels of La and Np, so the transitions from or to them are unreliable.", "The order of its spins splits polarisations that the given structure makes alike, so the spread of the onsets is unsure, and the birefringence may owe something to that order."]}, "run_times": {"this_property": ["HSE06 single point with band energies, 2 runs (12 atoms, 32 k-points, bands at 2 k-points, spin-polarised): 8.0 to 26 min each on 16 vCPUs (Intel Xeon).", "PBEsol+U single point, 2 runs (12 atoms, 8 k-points, spin-polarised): 14 to 33 s each on 4 vCPUs (Intel Xeon).", "PBEsol+U search for the lowest filling of the orbitals (12 atoms, 8 k-points, spin-polarised, light settings): 4.5 min on 4 vCPUs (Intel Xeon).", "r²SCAN+rVV10 single point with independent-particle optics, 2 runs (12 atoms, 144 k-points, spin-polarised): 56 s (1 k-point for the optics, 67 empty bands) and 9.5 min (104 empty bands, k·p interpolation between the k-points) on 16 vCPUs (Intel Xeon).", "Together these used 12 vCPU-hours."]}}